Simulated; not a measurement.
{"film": "amorphous In–Ga–Zn oxide (In:Ga:Zn = 1:2:1)", "defect": "one added H", "method": "Plane-wave PAW DFT in VASP 6.6.1, with the potentials In_d, Ga_d_GW, Zn, O and H, at 450 eV, in a periodic amorphous cell of about 72 metal atoms, made self-consistent at the one k-point (¼, ¼, ¼). Each run begins with a rough one in PBEsol, which in a charged cell gives a BRMIX warning, as it starts from neutral atoms. Every run is a single point at a structure that r²SCAN relaxed in our DFT code, in a cell that a learned potential had quenched. A defect's structure is a minimum from a search about one site. It needn't be the lowest there, nor its charge the stable one. The cell has one defect for about 100 O, and a uniform background cancels any charge. Its O are matched to the perfect film's by the least movement, which also names any vacant site, and a distance from the defect is from the nearest of that site and its H. The O K edge is the absorption of X-rays by one O's 1s electron, in the dipole approximation, as the mean of three polarisations. The cell is made self-consistent, without spin, with a whole 1s electron or half of one taken from that O and from the cell, in the meta-GGA r²SCAN or LAK. With that density held, the empty levels are found at four special k-points. A line's energy is its level, plus the cost in total energy of the whole hole in the same functional, plus one constant for each method, which puts crystalline ZnO's highest peak at 537.6 eV, the median of seven published spectra, which span 1.1 eV. Lines are Gaussians, 1 eV wide at half height, and there are no vibrations or excitations of a second electron. Everything is for 528 to 548 eV. The edge is where the cross-section first reaches 0.25 Mb, the mean energy is weighted by it, and a peak is a maximum that stands out by 3% of the highest. An initial-state shift is the depth of r²SCAN's 1s level with no hole, less the mean in the perfect cell. For that, the levels of the half of the atoms that lie furthest from the defect are aligned with the perfect cell's. The O is the hydroxyl's, or at a vacancy the one within 4 Å whose level the vacancy changes most, up or down. It's compared with the O at the same site of the perfect film. A film's spectrum would be the mean over all its O. The initial-state shifts aren't corrected for the charged defect's periodic images or background. In, Ga and Zn count as bonded to O within 2.65, 2.35 and 2.5 Å, and to H within 2.45, 2.2 and 2.25, and H to O within 1.3.", "film's_making": "The film is modelled by 8 cubic, periodic and stoichiometric cells of 171 atoms, with no surface and no hydrogen of their own. A learned potential cooled each from a melt, at 10 K/ps from 1,900 to 700 K, at no pressure. r²SCAN relaxed the cells to zero pressure, though a cube keeps a shear stress of about 1 GPa, and aged them: it put a vacancy (neutral, and +2) or a proton at each O, or a hydride beside each metal atom, relaxed, undid that and relaxed again, and kept any form that was over 0.04 eV lower with no O–O or metal–metal bond. A wider search can still find lower ones. A sputtered or ALD film isn't made so, and its structure may differ.", "known_errors": "At three sites in r²SCAN with a whole hole, a 3×3×3 mesh in place of the four k-points changed the cross-section by 1% on average, and moved the edge and peaks by at most 0.1 eV, though a faint peak can come or go. No larger cell was tried, and no second code has repeated a spectrum.", "lab_check": "Six measured peaks of crystalline β-Ga₂O₃, In₂O₃ and Mg(OH)₂ were compared with our nearest ones. On the scale that we had fixed beforehand, from the highest peaks of ZnO and MgO, r²SCAN's with a whole hole were 1.0 eV off on average, or 30% of the peaks' spacing, which misses our bar of 15%. That matched different peaks of MgO, so after seeing the spectra we set the scale here on ZnO alone. On it the miss is 0.5 eV (15%) with a whole hole in either functional, which is no fresh test. Half a hole does as well on the oxides, but gives no separate first peak in the hydroxide. The heights weren't checked, and we found no measured spectrum of a film like these or of a defect.", "series": "O K edges: added H atoms in amorphous In–Ga–Zn oxide (In:Ga:Zn = 1:2:1)", "cell": {"name": "cell 4, site 81", "atoms_with_no_defect": "In18 Ga36 Zn18 O99", "side_Å": 12.97, "film's_density_g/cm³": 5.66}, "charge": "+1", "hydrogen_is": "a hydroxyl", "atoms_within_4_Å_of_the_defect_or_described_below,_by_their_numbers_in_this_cell,_xyz_in_Å": "H 171: 0.00 0.00 0.00; O 158: 0.45 -0.28 0.82; O 105: -0.07 1.17 -1.75; Ga 26: 1.21 1.19 1.69; Zn 62: 1.82 -1.95 0.04; In 8: -0.78 -1.72 1.96; O 138: 2.43 -0.51 -1.22; O 81: -0.03 2.48 1.21; Ga 37: 1.83 1.12 -1.77; In 7: -1.05 2.72 -0.65; O 107: -2.57 -1.27 0.94; O 163: 0.07 -3.02 0.44; O 162: -2.76 1.53 -0.13; Ga 40: -0.86 0.53 -3.32; O 96: 2.14 2.70 -0.79; O 120: -1.80 0.28 3.10; O 150: 3.03 1.11 1.62; In 15: -3.30 0.73 1.66; O 97: 0.90 1.44 3.51; O 164: -2.02 -2.80 -1.85", "O": "atom 158", "is": "a hydroxyl's O", "neighbours_(and_how_many_O_each_metal_has)": "Ga at 1.87 Å (4 O), In at 2.21 Å (6 O), Zn at 2.30 Å (5 O); H at 0.977 Å", "from_the_defect_Å": 0.98, "in_the_perfect_film": "Ga at 1.77 Å (4 O), Zn at 2.01 Å (5 O), In at 2.06 Å (6 O)", "moved_from_there_Å": 0.23, "initial-state_shift_in_r²SCAN_eV": 1.6, "of_which_the_change_from_the_perfect_film_eV": 2.0, "absorption_in_the_perfect_film": {"cross-section_in_Mb_at_every_0.5_eV_from_528_eV": {"r²SCAN, whole hole": "0.00 0.00 0.00 0.00 0.00 0.02 0.08 0.16 0.25 0.38 0.62 0.86 0.87 0.87 0.95 0.92 0.81 0.74 0.69 0.61 0.59 0.64 0.73 0.74 0.64 0.56 0.50 0.47 0.50 0.51 0.46 0.40 0.34 0.33 0.36 0.37 0.33 0.29 0.29 0.32 0.32", "r²SCAN, half a hole": "0.00 0.00 0.00 0.00 0.02 0.05 0.11 0.16 0.21 0.32 0.51 0.73 0.85 0.94 0.98 0.95 0.91 0.90 0.80 0.74 0.72 0.78 0.91 0.92 0.80 0.71 0.62 0.62 0.66 0.67 0.60 0.49 0.43 0.44 0.47 0.43 0.36 0.34 0.35 0.35 0.36", "LAK, whole hole": "0.00 0.00 0.00 0.00 0.00 0.03 0.08 0.17 0.26 0.39 0.63 0.85 0.88 0.88 0.98 0.93 0.78 0.70 0.66 0.59 0.57 0.61 0.70 0.69 0.60 0.52 0.46 0.44 0.47 0.49 0.47 0.40 0.34 0.33 0.35 0.35 0.32 0.29 0.29 0.31 0.33"}, "peaks_in_eV_(and_Mb)": {"r²SCAN, whole hole": "533.7 (0.89), 535.1 (0.96), 539.2 (0.75), 542.3 (0.51), 545.4 (0.37)", "r²SCAN, half a hole": "535.0 (0.98), 539.2 (0.94), 542.3 (0.67), 544.9 (0.47)", "LAK, whole hole": "535.1 (0.98), 539.2 (0.71), 542.4 (0.49)"}, "edge_eV": {"r²SCAN, whole hole": 531.98, "r²SCAN, half a hole": 532.24, "LAK, whole hole": 531.94}, "mean_energy_eV": {"r²SCAN, whole hole": 538.6, "r²SCAN, half a hole": 538.95, "LAK, whole hole": 538.53}}, "absorption_with_the_defect": {"cross-section_in_Mb_at_every_0.5_eV_from_528_eV": {"r²SCAN, whole hole": "0.00 0.00 0.00 0.00 0.00 0.00 0.00 0.00 0.00 0.00 0.02 0.07 0.17 0.32 0.53 0.95 1.43 1.53 1.53 1.51 1.23 1.01 0.93 0.79 0.64 0.59 0.64 0.69 0.63 0.51 0.43 0.40 0.38 0.35 0.32 0.31 0.31 0.31 0.33 0.37 0.39", "r²SCAN, half a hole": "0.00 0.00 0.00 0.00 0.00 0.00 0.00 0.00 0.00 0.01 0.03 0.09 0.14 0.20 0.33 0.58 0.78 0.84 1.01 1.26 1.36 1.41 1.45 1.27 1.00 0.89 0.97 1.01 0.88 0.72 0.64 0.58 0.52 0.45 0.42 0.40 0.38 0.38 0.40 0.45 0.46", "LAK, whole hole": "0.00 0.00 0.00 0.00 0.00 0.00 0.00 0.00 0.00 0.00 0.03 0.08 0.18 0.34 0.57 1.02 1.53 1.54 1.38 1.36 1.17 0.98 0.90 0.78 0.63 0.56 0.60 0.66 0.62 0.51 0.41 0.38 0.37 0.35 0.32 0.32 0.32 0.31 0.33 0.36 0.38"}, "peaks_in_eV_(and_Mb)": {"r²SCAN, whole hole": "537.2 (1.54), 541.5 (0.69)", "r²SCAN, half a hole": "538.9 (1.46), 541.4 (1.02)", "LAK, whole hole": "536.2 (1.60), 541.6 (0.66)"}, "edge_eV": {"r²SCAN, whole hole": 534.27, "r²SCAN, half a hole": 534.75, "LAK, whole hole": 534.23}, "mean_energy_eV": {"r²SCAN, whole hole": 539.44, "r²SCAN, half a hole": 540.26, "LAK, whole hole": 539.41}}, "change_from_the_perfect_film_eV": {"edge": {"r²SCAN, whole hole": 2.29, "r²SCAN, half a hole": 2.52, "LAK, whole hole": 2.29}, "mean energy": {"r²SCAN, whole hole": 0.85, "r²SCAN, half a hole": 1.31, "LAK, whole hole": 0.87}}, "run_times": ["r²SCAN ground state, with core levels and field gradients, in VASP, 2 runs (171 to 172 atoms): 902 to 1,137 s each on 16 vCPUs (AMD EPYC).", "r²SCAN single point with a core hole, and its absorption at that density, in VASP, 2 runs (171 to 172 atoms): 2,336 to 2,566 s each on 16 vCPUs (AMD EPYC, Intel Xeon).", "r²SCAN single point with half a core hole, and its absorption at that density, in VASP, 2 runs (171 to 172 atoms): 2,598 to 2,850 s each on 16 vCPUs (AMD EPYC, Intel Xeon).", "LAK single point with a core hole, and its absorption at that density, in VASP, 2 runs (171 to 172 atoms): 2,434 to 2,754 s each on 16 vCPUs (AMD EPYC, Intel Xeon).", "LAK ground state, with core levels and field gradients, in VASP, 2 runs (171 to 172 atoms): 567 to 1,000 s each on 16 vCPUs (AMD EPYC, Intel Xeon)."]}